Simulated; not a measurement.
{"material": "amorphous Ti₀.₉B₀.₁O₁.₄₂N₀.₃₅ on GaN", "family": "amorphous insulators on GaN and silicon carbide", "design": {"channel": "GaN", "host": "Ti", "guest": "B", "share": 0.1, "nitrogen": 0.2}, "what": "band alignment of amorphous Ti₀.₉B₀.₁O₁.₄₂N₀.₃₅ on GaN(0001)", "method": "The line-up is the mean of 10 stacks in r²SCAN, and the insulator's edges are the median of 6 vibrating cells in dielectric-dependent PBE0. All were quenched with the learned potential PET-MAD. The channel's edges are HSE06's, with spin–orbit coupling. The code is our DFT code, but for the channel's lattice and spin–orbit shift and the permittivity, which are VASP's. The interfaces are abrupt, with no interlayer. A stack has a gap if r²SCAN gives it over 0.3 eV at its one k-point. The others are averaged in, and the barriers are unsound if they are the majority. The optical permittivity is from r²SCAN in VASP.", "check_against_measurements": {"summary": "Barriers for holes were compared with 18 photoemission values from three groups, mostly of simple oxides on GaN. A change of insulator within one group's values was 0.63 eV off, against 1.03 eV for predicting no change, but among the metal oxides alone it was hardly better than predicting no change. Barriers for electrons failed the same check (1.6 eV off, no better than no change), and oxynitrides, the interface's own dipole and the other properties are unchecked.", "properties": {"barrier for holes": {"bar": "missed, with an error in a change of 0.63 eV, where 0.5 was allowed and predicting no change gives 1.03", "least_change_taken_as_resolved": "0.65 eV"}}, "failed": {"barrier for electrons": "an error in a change of 1.63 eV, against a bar of 0.50 and 1.60 for predicting no change"}}, "known_limit": "Against 12 measured cases on GaN and SiC, ten of this method's conduction edges were within about 0.8 eV, as often high as low. MgO's was about 3 eV too low, and that of an oxide of Al and Ti 1.5 eV too high. So a change in the barrier for electrons between insulators was no better than predicting none.", "caveats": ["By our own rule, a cell is partly crystallised if its cations' strongest Bragg peak is over half a perfect crystal's. Glassy ones have 0.15 to 0.4 of it, and some lie between.", "The hybrid's gaps of these glasses can miss those of real films by about 2 eV either way. Silica's is 9.9 eV against a measured 8.9 (Afanas'ev and Stesmans, 2000), and MgO's barriers on GaN are 2.3 eV for holes and 0.1 for electrons, against a measured 1.2 and 2.8 (Supardan and colleagues, 2019)."], "against_photoemission": "This very pair wasn't compared. In the check's TiO₂ on GaN, the insulator's conduction edge over the channel's valence edge is 0.53 eV above one group's measured value, and the barrier for holes is 0.34 eV above one group's measured value. Nitrogen moves the valence edge, and this design may miss by another amount.", "percent_of_stacks_with_a_gap": 90.0, "channel_gap_ev": 3.154, "values": {"electron_barrier_ev": 0.304, "hole_barrier_ev": 0.056, "insulator_gap_ev": 3.515}, "standard_errors_of_sampling": {"electron_barrier_ev": 0.074, "hole_barrier_ev": 0.07, "insulator_gap_ev": 0.101}, "partly_crystallised_but_counted_with_the_rest": {"stacks": "0 of 10", "cells_of_the_glass": "0 of 6"}, "definitions": "The barrier for holes is the channel's valence edge less the insulator's, and that for electrons is the insulator's conduction edge less the channel's. By our own rule, the glass's valence edge passes over one filled level for every 20 anions, which in oxides usually puts it 0.2 to 0.7 eV under the highest, and with nitrogen can put it further. Its conduction edge passes over up to as many empty levels that are spread over fewer than ten atoms.", "run_times": ["r²SCAN and HSE06 on the channel's crystal in our DFT code (4 atoms): 11 s on 16 vCPUs (Intel Xeon).", "melt, quench and vibrations of the glass with PET-MAD, 6 runs (108 atoms): 2,023 to 2,277 s each on 4 vCPUs (AMD EPYC).", "r²SCAN relaxation of the glass in our DFT code, 6 runs (108 atoms): 264 to 528 s each on 16 vCPUs (Intel Xeon).", "levels of the glass in our DFT code, once with HSE06 and twice with dielectric-dependent PBE0, 6 runs (108 atoms): 403 to 720 s each on 16 vCPUs (Intel Xeon).", "melt and quench of the insulator on the channel with PET-MAD, 10 runs (290 atoms): 807 to 1,918 s each on 16 vCPUs (AMD EPYC, Intel Xeon).", "r²SCAN relaxation of the stack in our DFT code, 10 runs (380 atoms): 521 to 1,030 s each on 16 vCPUs (Intel Xeon)."]}